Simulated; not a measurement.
{"formula": "Rb2PaU2Se6", "space_group": "C2/m", "property": "refractive index and optical absorption", "method": {"name": "r²SCAN+rVV10 by independent particles, moved to HSE06's gap, without excitons, local fields, phonons or spin–orbit coupling", "program": "dft", "known_error": "In our test on PbTe, whose gap spin–orbit coupling nearly closes, this method falsely made it a solar cell of 28% efficiency."}, "notes": ["Spin–orbit coupling, which is left out, splits a partly filled f shell, and may change the gap and this spectrum markedly.", "The onsets share the error of HSE06's gap. We have no test on such magnets, and in our tests on four magnetic dioxides of actinides HSE06 missed the measured gap by 0.3 eV on average.", "Coordinates of k are in the reciprocal axes of the conventional cell.", "The remaining notes are on the crystal's structure and ground state.", "Few compounds of Pa have been made, so a missing competing phase is likelier than usual.", "A partly filled 5f shell has several states in r²SCAN, and a calculation can end in one that is up to 0.1 eV per atom above the lowest, with another gap and another ranking of the magnetic orders.", "The ground state's moments on protactinium and uranium are the spins alone, without the orbital moments that spin–orbit coupling brings. The real moments on protactinium and uranium, and their order, may be quite different, or they may vanish.", "r²SCAN puts the filled 5f levels of protactinium and uranium too high and the empty ones too low, so the real gap may be much wider than r²SCAN's.", "The ground state's two gaps alone don't show whether spin–orbit coupling has inverted the bands.", "With spin–orbit coupling a gap in r²SCAN+rVV10 is usually too narrow, unless the bands are inverted, so it needn't be nearer the real one than the gap without.", "r²SCAN+rVV10 can choose the wrong magnetic order, or give one to a crystal that really has none."], "caution": "Some of these results are doubtful; see the notes after them.", "values": {"refractive_index_at_long_wavelengths": 2.82, "electronic_permittivity": 7.95, "refractive_index_at_589_nm": 2.03, "refractive_index_at_589_nm_by_polarisation": {"along b": 1.88, "at 5° from a": 1.95, "nearly perpendicular to the ab plane": 2.27}, "birefringence_at_long_wavelengths": 0.918, "birefringence_at_589_nm": 0.393, "abbe_number": null, "onset_of_direct_absorption_at_1_per_μm_eV": 0.99, "onset_above_band_gap_eV": 0.0, "onset_of_direct_absorption_at_10_per_μm_eV": 1.13, "direct_absorption_at_589_nm_per_μm": 7.8, "efficiency_of_an_ideal_solar_cell_0.5_μm_thick_by_direct_absorption_percent": 31.0}, "structure": {"cell": {"a": 7.336, "b": 12.661, "c": 8.455, "beta": 106.87}, "sites": [["Rb", "4g", 0, 0.1683, 0], ["Pa", "2c", 0, 0, 0.5], ["U", "4h", 0, 0.334, 0.5], ["Se", "4i", 0.2593, 0, 0.301], ["Se", "8j", 0.2301, 0.1637, 0.6986]], "relaxed_in": "r²SCAN+rVV10", "starting_structure": "a calculated one from the Alexandria database"}, "ground_state": {"method": "r²SCAN+rVV10", "program": "dft", "energy_above_hull_meV_per_atom": 17, "magnetic_order": "ferromagnetic", "kind_of_order_is_decided_in_this_method": false}, "notes_on_the_results": {"notes": ["Spin–orbit coupling takes much of r²SCAN+rVV10's gap, so this spectrum, which lacks it, may be far from the real one.", "Every transition is moved up by 0.60 eV, which makes the least direct gap 0.99 eV, as in HSE06. That is also its band gap.", "The transition across r²SCAN+rVV10's least direct gap, at the zone-boundary point k = (0, 1, 0), is weak: its Kane energy 2|p|²/m is 0.37 eV, as a mean over polarisations. The first transition at that point whose mean Kane energy is 1 eV or more lies 2.54 eV higher.", "Some polarisation reaches 1 per μm at 0.99 eV, and at 1.24 eV all of them do, a spread of 0.25 eV. The first polarisation lies along b and the last perpendicular to the ab plane, 90° apart.", "Up to 8 eV, the mean ε₂, smoothed by 0.1 eV, has peaks of 10 at 1.3 eV, 1.7 at 2.4 eV and 5.4 at 5.1 eV.", "Light of 589 nm lies above the direct gap, so the index there is the real part of a complex one, which we haven't tested and which can change fast with the wavelength. The mean index rises by 0.2591 from 656 to 486 nm, for an Abbe number of 4.0, which doesn't count, since the crystal absorbs at or near those wavelengths.", "Sunlight (AM1.5G) offers 48.5 mA/cm² above the band gap of 0.99 eV, of which a film 500 nm thick on a mirror, with no reflection at its front, absorbs 47.8. With only the radiative loss of a perfect absorber with that gap, a film's efficiency would be 31.0%. That is as uncertain as the absorption near the edge.", "The shift exceeds the gap that it corrects, so the strength of the absorption near the edge is uncertain. Where that absorption is strong, the index is uncertain too, even at long wavelengths. In a magnet one shift for all transitions is crude, and those within an ion's own shell, which colour many such crystals, are missing. With Pa and uranium, spin–orbit coupling could lower the edge by anything from almost nothing to about 1.2 eV, and no value from this spectrum is corrected for that. If p, d or f levels of Pa and uranium form a band edge, spin–orbit coupling mixes them, which can brighten a weak or forbidden transition, though not one that parity forbids, and can shrink the spread between polarisations. r²SCAN+rVV10 misplaces the f levels of Pa and uranium, so the transitions from or to them are unreliable.", "The remaining notes are on the crystal's structure and ground state.", "The magnetic order is undecided, since the lowest states are too close to rank with confidence.", "The gap depends on the order: in r²SCAN+rVV10 and on the same k-points, another state, with opposed spins and no net moment, has a gap that is 0.07 eV wider."]}, "run_times": {"this_property": ["HSE06 single point with band energies, 2 runs (11 atoms, 3×3×3 k-mesh, bands at 7 k-points, spin-polarised): 13 to 18 min each on 16 vCPUs (Intel Xeon).", "PBEsol+U single point, 2 runs (11 atoms, 8 k-points, spin-polarised): 27 s to 3.2 min each on 4 vCPUs (Intel Xeon).", "PBEsol+U search for the lowest filling of the orbitals (11 atoms, 8 k-points, spin-polarised, light settings): 59 s on 4 vCPUs (Intel Xeon).", "r²SCAN+rVV10 single point with independent-particle optics, 2 runs (11 atoms, 100 k-points, spin-polarised): 3.3 min (1 k-point for the optics, 52 empty bands) and 15 min (101 empty bands, k·p interpolation between the k-points) on 16 vCPUs (Intel Xeon).", "Together these used 14 vCPU-hours."]}}